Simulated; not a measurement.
{"formula": "FrAm2Cl8", "space_group": "C2/m", "property": "magnetic ground state among collinear orders", "method": {"name": "r²SCAN+rVV10", "program": "dft", "known_error": "On compounds of Ce, Yb and the actinides in our tests, it told rightly whether a magnet has a net moment or is an antiferromagnet in 29 of 41, and gave moments to 30 of 43 that have no magnetic order."}, "notes": ["The moments are spins alone, and a site's is that within a sphere whose radius is about 0.4 of its atom's shortest bond.", "A label such as Cl1 counts that element's sites, in the structure's order.", "The values with spin–orbit coupling rest on a further run, with no atom moved and the spins started along c. All the others leave it out.", "The polarisation is averaged over about 0.1 eV.", "Nearly all the compounds of Am and Fr from which the hull is built are copies of like elements' compounds, so a missing competing phase is likelier than usual.", "A partly filled 5f shell has several states in r²SCAN, and a calculation can end in one that is up to 0.1 eV per atom above the lowest, with another gap and another ranking of the magnetic orders. In our tests against measurement, r²SCAN bound trivalent americium too weakly, by about 0.8 eV for each Am atom, and tetravalent by 0.4. So it can make americium divalent where it really isn't.", "The moments on americium are the spins alone, without the orbital moment. In trivalent americium, the usual kind, the orbital moment cancels the spin, so americium may really have no moment.", "r²SCAN+rVV10 can give a metal moments that are too large, or that the real one lacks, and can choose the wrong order."], "caution": "Some of these results are doubtful; see the notes after them.", "values": {"magnetic_order": "ferromagnetic", "kind_of_order_is_decided_in_this_method": true, "net_moment_μB_per_formula_unit": 11.0, "magnetisation_T": 0.43, "site_moments_μB": {"Am": 5.59, "Cl1": -0.06, "Cl2": -0.15, "Cl3": -0.08}, "spin_polarisation_at_fermi_level_percent": 100, "whole_band_gap_of_the_insulating_spin_eV": 3.61, "with_spin_orbit": {"sizes_of_spin_moments_μB": {"Am": 5.34}, "net_spin_moment_μB_per_formula_unit": 10.67}, "without_it_on_the_same_k_points": {"sizes_of_spin_moments_μB": {"Am": 5.59}, "net_spin_moment_μB_per_formula_unit": 11.0}, "list_of_orders": [{"order": "parallel spins", "energy_meV_per_magnetic_atom": 0}, {"order": "spins opposed in none of the Am–Am pairs at 4.61 Å, half at 4.66 Å and none at 5.40 Å", "energy_meV_per_magnetic_atom": 8.2}, {"order": "spins opposed in none of the Am–Am pairs at 4.61 Å, all at 4.66 Å and none at 5.40 Å", "energy_meV_per_magnetic_atom": 16.2}, {"order": "spins opposed in none of the Am–Am pairs at 4.61 Å, none at 4.66 Å and all at 5.40 Å", "energy_meV_per_magnetic_atom": 26}]}, "structure": {"cell": {"a": 8.492, "b": 13.056, "c": 5.4, "beta": 98.71}, "sites": [["Fr", "2a", 0, 0, 0], ["Am", "4h", 0, 0.3234, 0.5], ["Cl", "4g", 0, 0.2689, 0], ["Cl", "4i", 0.4106, 0, 0.2259], ["Cl", "8j", 0.1909, 0.1401, 0.565]], "relaxed_in": "r²SCAN+rVV10", "starting_structure": "a guess, made by putting other elements into another crystal's structure, with its cell estimated from like compounds, by learned potentials and a fit to DFT's volumes"}, "ground_state": {"method": "r²SCAN+rVV10", "program": "dft", "energy_above_hull_meV_per_atom": 20}, "notes_on_the_results": {"notes": ["By their coarse meshes of k-points, the list's energies can be several meV off.", "One compound that might be among its lowest competing phases, Fr₃Am₅Cl₁₈ (structure by analogy, space group P-6, with 26 atoms in its primitive cell), went uncalculated, so the energy above the hull may be too low.", "The pairs that Cl bridges at over 140° are Am–Cl–Am at 5.40 Å (150°).", "This is the lowest state found from 12 collinear starts. The list's distances and energies, per Am, are from rougher runs with fewer k-points, on the structure relaxed from parallel spins. With the full k-points, and relaxed only where that promised a gain, the best other state lies 8.1 meV per Am higher. The list leaves out further states, from +28 up.", "The ground state's Fermi level lies about 0.2 eV below a gap of about 0.3 eV, with 1 hole between them for every 11 atoms. It is a half-metal, with its gap in the minority spin. r²SCAN puts the filled 5f levels of americium too high and the empty ones too low, which can close a gap, and then makes its magnetic order and spin polarisation unreliable. Such salts are usually insulators, so the real crystal may well have a gap.", "Spin–orbit coupling takes the ground state's density of states at the Fermi level from 0.64 to 0.85 per eV per atom. So large a change may come from a sharp peak, and is then unreliable."]}}